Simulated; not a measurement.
{"formula": "Sc2Rh3Zn", "space_group": "P-3m1", "property": "electric field gradients and quadrupole couplings", "method": {"name": "r²SCAN", "program": "dft", "known_error": "In our tests on 74 crystals, 83 quadrupole couplings of various elements lay typically 10% from the measured ones, and within 25% four times in five, though small ones can be far off."}, "notes": ["The gradients are for atoms at rest. Vzz is the tensor's principal value of largest size. A coupling is the size of eQVzz/h, for the isotope's tabulated quadrupole moment Q (Stone, IAEA, INDC(NDS)-0833, 2021). A site's number counts its element's sites in the structure's order."], "caution": "Some of these results are doubtful; see the notes after them.", "values": {"sites": {"Sc": {"Vzz_1e21_V_per_m2": 0.77, "asymmetry": 0.0, "Vzz_axis": "along c (towards a neighbouring Rh)", "isotope": "45Sc", "quadrupole_coupling_size_MHz": 4.09, "highest_NQR_line_MHz": 0.877}, "Rh1": {"Vzz_1e21_V_per_m2": -5.22, "asymmetry": 0.0}, "Rh2": {"Vzz_1e21_V_per_m2": 6.03, "asymmetry": 0.0}, "Zn": {"Vzz_1e21_V_per_m2": -0.98, "asymmetry": 0.0, "isotope": "67Zn", "quadrupole_coupling_size_MHz": 2.89, "highest_NQR_line_MHz": 0.868}}}, "structure": {"cell": {"a": 4.444, "c": 5.365}, "sites": [["Sc", "2d", "1/3", "2/3", 0.1856], ["Rh", "1a", 0, 0, 0], ["Rh", "2d", "1/3", "2/3", 0.6728], ["Zn", "1b", 0, 0, 0.5]], "relaxed_in": "r²SCAN", "starting_structure": "a calculated one from the Alexandria database"}, "ground_state": {"method": "r²SCAN", "program": "dft", "energy_above_hull_meV_per_atom": 0, "magnetic_order": "none"}, "notes_on_the_results": {"notes": ["At Rh1, Rh2 and Zn, a coarser mesh of k-points may change the gradient by up to a quarter, or by 0.04 × 10²¹ V/m² where it is small."]}, "run_times": {"this_property": ["r²SCAN single point with electric field gradients (6 atoms, 4,500 k-points): 12 s on 16 vCPUs (AMD EPYC).", "r²SCAN single point with electric field gradients (6 atoms, 2,304 k-points): 22 s on 4 vCPUs (AMD EPYC).", "Together these used 4.7 vCPU-minutes."]}}